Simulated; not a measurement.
{"subject": "A step of wet etching: the Al–O bond of Al(OH)₂(H₂O)–OSi(OH)₃, attacked in water by two HF, with 3 further water molecules", "context": "The cluster is a free molecule that stands for one site of a silicate of Al, with no lattice to hold it. A metal starts with at most four neighbours here, fewer than it has in many solids, and so may react far more easily than its film. Its levels include its uptake of water, which is taken to be fast, so they aren't like for like with a nonmetal's. It can take up only the case's own few waters, which it shares with any second metal, so it may still have too few. The etchant is met in concentrated HF. Clusters and etchants are crossed systematically, so this needn't be a workable etch, and one step's rate isn't a film's etch rate.", "cluster_smiles": "O[Si](O)(O)[O:2][Al:1]([OH])([OH])<-[OH2]", "etchant_smiles": "[FH:3].F", "numbered_atoms": "1 is the centre, 2 leaves it, and 3 or an atom like it attacks. Protons on N, O, S and halogens are free to move, so the names are of the starting forms.", "total_charge": 0, "method": {"search": "A learned potential (OrbMol-v2), with a correction for the solvent that we fitted to DFT, searched at random for the complexes, intermediates and saddles, with protons passing directly or by way of the other molecules. It kept only paths on which the named etchant breaks the named bond, though a water may bind the centre too, and which leave the cluster's other bonds whole. So an attack by another of the molecules, on another bond or on a capping group may be faster. It also left out structures with a further bridge to a metal, which can be much lower. Most of that search ran on a quicker network that we taught to copy the potential, which then refined the lowest. A second search tried more of the waters on each metal, and other ways of sharing them and their protons, at the minima and saddles of the likelier paths, and a third did so again at those that then seemed to decide the barrier. DFT converged those that seemed clearly lower, and ωB97M-V chose among them. B3LYP-D4 binds each of a metal's ligands about 10 kJ/mol more weakly than ωB97M-V. That, and its liking for H₃O⁺, were then allowed for in choosing those forms, the paths and the side wells. All structures are closed shells, so no path by way of radicals, or of the solid's own electrons and holes, was searched.", "structures_and_vibrations": "B3LYP-D4 in PySCF, in a C-PCM continuum of water with SMD's radii (but at least 2 Å for metals), then converged the lowest candidates, followed each saddle downhill to both its ends by relaxations in short steps, and gave the vibrations, by differences of its forces. Its basis is def2-SVP on H to F, and def2-TZVP on heavier atoms without the main groups' f functions, with diffuse functions on N, chalcogens and halogens. Every structure, vibration and energy here is from DFT or beyond. ", "energies": "Final energies are single points by PySCF, in the def2-TZVPD basis with density fitting, in SMD's continuum of water at 25 °C, with SMD18's radii for Br and I and at least 2 Å for each metal. Elements past Kr have def2's scalar-relativistic core potentials, and there is no other relativity, no spin–orbit coupling and no counterpoise correction. The second continuum is C-PCM, with 1.2 times the van der Waals radii (1.32 Å for H, and at least 2.4 Å for metals) and no surface tensions. The values in a vacuum are on the same structures. There most ions with two or more negative charges don't bind their last electrons, which only the basis holds in. CCSD(T) is a composite estimate of its basis limit in a vacuum, with ωB97M-V's solvation energy added: Hartree–Fock in quadruple zeta, MP2's correlation extrapolated from triple and quadruple zeta (both by PySCF), and Psi4's DLPNO-CCSD(T) less its local MP2 in triple zeta, with its normal cut-offs, but for a tight one on pairs and looser ones on triples. The bases are jun-cc-pV(n+d)Z for H, B to F and Al to Cl, cc-pwCVnZ for the d block, and aug-cc-pwCVnZ less its highest diffuse shell for the heavier p block, with core potentials from Cu on. The d block's outer cores and the heavier p block's d shells are correlated, and other cores are frozen. On 14 small reactions of ours, the local approximation was 0.014 eV (0.6% of their mean size) from canonical CCSD(T) on average, and at most 0.04 eV (3%), and bound every complex a little too weakly.", "charges_and_bond_orders": "Charges, Wiberg's bond orders (both in intrinsic atomic orbitals) and frontier levels are ωB97M-V's in SMD. Atoms are numbered by their lines in that point's own structure, and angles are in degrees.", "free_energies": "A free energy adds to each method's energy the zero-point and thermal terms of a rigid rotor and harmonic oscillator, with Grimme's free-rotor entropy for soft modes, at 1 mol/L. Each state is the lowest arrangement that was found for it, with no symmetry number or entropy of conformers, so values are for one bond. Changes of conformer and of hydrogen bonds, the moves of protons away from an intermediate's centre or within the reactants' and products' complexes, and a metal's uptake of water are all taken to be fast.", "barriers_and_rates": "The barrier is the largest rise in free energy along the path, from the separate reactants, their complex, or any intermediate that is reached before that rise's top. B3LYP-D4, with estimated thermal terms, judges which minima off the path are so reached. But where such a minimum seemed deep enough to raise the barrier, and its way in lay within about 30 kJ/mol of that top, ωB97M-V at 25 °C settles it for all methods. Every method's barrier is along the path that is lowest by ωB97M-V, which needn't be its own lowest. Rates are Eyring's, with no tunnelling or recrossing. The continuum is that of pure water at 25 °C at every temperature, which is a rough stand-in for a hot or concentrated bath, and its own entropy is counted in the energy. Bringing molecules together costs a gas's entropy here, so a barrier from the separate reactants probably grows too fast with temperature, by roughly 15 kJ/mol in 100 K, and these rates give no reliable activation energy."}, "known_errors": "These calculations missed their check against measurements, in every method. On 31 measured rates of molecules in water, ωB97M-V's barriers are 13 kJ/mol (17%) off on average, which is over a hundredfold in rate. It orders 49 of 53 clearly different pairs of molecules' rates rightly, but its differences are about as far off as the measured ones are large. Against 19 etch rates of Si, Ge and their compounds, each taken as one site's barrier, it's 27 kJ/mol (30%) off, and orders only 16 of 21 clear pairs rightly, so it doesn't predict selectivities. Its 22 activation energies are 30 kJ/mol (51%) too low on average. No molecule tested an oxidation, fluoride's attack on Si, or any bond of Si or Ge but Si–O, and nothing tested HfO₂, ZrO₂, a low-k film or any III–V compound but AlN. For metals, ωB97M-V's barriers are 15 kJ/mol (29%) too low on average for eight exchanges on dissolved Al and Ga. Against nine etch rates of metals' oxides they are 44 (54%) too low, and order only 8 of 14 clear pairs rightly. In our own tests, three new searches in place of the one, with an earlier and less thorough way of following them up, moved 102 barriers by 4 kJ/mol (6%) on average, 13 of them by over 10, and by at most 26. Converging and vibrating the structures again in a triple-zeta basis on every atom moved 21 smaller cases' barriers by 1.2 kJ/mol (1.4%) on average, and by at most 4. The forces leave out the grid's response. Adding it, on a finer grid, moved 34 structures' free energies by 0.3 kJ/mol on average (0.4% of a typical barrier), and by at most 3.", "separate_reactants": {"about": "The zero of every level is the cluster alone at 1 mol/L, and the etchant together with its waters at 1 mol/L, each in the continuum. That leaves out the coming together of HF and HF from a dilute bath, whose free energy is +4 kJ/mol by ωB97M-V at 1 mol/L, from three waters round each. Its metal has taken up no more water there, so the other levels include any that it then binds.", "cluster": {"centre": "Al2", "centre's_charge": 1.58, "centre's_neighbours": [{"atoms": "Al2–O5", "group": "O(Si), which leaves", "length_ang": 1.746, "bond_order": 0.56, "charge": -1.08, "hydrogen_bonds_accepted": 0}, {"atoms": "Al2–O1", "group": "OH", "length_ang": 1.735, "bond_order": 0.66, "charge": -0.99, "hydrogen_bonds_accepted": 0, "angle_from_the_leaving_atom": 117}, {"atoms": "Al2–O3", "group": "OH", "length_ang": 1.735, "bond_order": 0.66, "charge": -0.99, "hydrogen_bonds_accepted": 0, "angle_from_the_leaving_atom": 111}, {"atoms": "Al2–O4", "group": "OH₂", "length_ang": 1.889, "bond_order": 0.37, "charge": -0.72, "hydrogen_bonds_accepted": 0, "angle_from_the_leaving_atom": 98}], "highest_filled_eV": -10.998, "lowest_empty_eV": 0.437}, "etchant_with_its_waters": {"molecules": "2 HF + 3 H₂O", "highest_filled_eV": -11.835}}, "mechanism": "binding first: the metal takes a new group, beside its waters or in place of one, and the bond breaks afterwards", "lowest_path_found": [{"point": "the reactants' complex", "molecules": "AlSiH₁₃O₉²⁺ + 2 F⁻ + H₂O", "free_energy_at_25_C_kJ_per_mol": {"ωB97M-V": -36.0, "PBE0-D3(BJ)": -30.3, "r²SCAN-D4": -46.0, "LC-ωPBE-D3(BJ)": -36.6, "ωB97M-V in C-PCM": -35.8}, "energy_without_thermal_terms_by_ωB97M-V_kJ_per_mol": -124.9, "centre": "Al6", "centre's_charge": 1.48, "centre's_neighbours": [{"atoms": "Al6–O5", "group": "O(Si), which leaves", "length_ang": 1.79, "bond_order": 0.52, "charge": -1.08, "hydrogen_bonds_accepted": 0}, {"atoms": "Al6–O7", "group": "OH₂", "length_ang": 1.948, "bond_order": 0.36, "charge": -0.73, "hydrogen_bonds_accepted": 0, "angle_from_the_leaving_atom": 92}, {"atoms": "Al6–O8", "group": "OH₂", "length_ang": 1.929, "bond_order": 0.37, "charge": -0.72, "hydrogen_bonds_accepted": 0, "angle_from_the_leaving_atom": 91}, {"atoms": "Al6–O9", "group": "OH₂", "length_ang": 1.971, "bond_order": 0.34, "charge": -0.7, "hydrogen_bonds_accepted": 0, "angle_from_the_leaving_atom": 91}, {"atoms": "Al6–O13", "group": "OH₂", "length_ang": 1.925, "bond_order": 0.38, "charge": -0.74, "hydrogen_bonds_accepted": 0, "angle_from_the_leaving_atom": 176}, {"atoms": "Al6–O14", "group": "OH₂", "length_ang": 1.939, "bond_order": 0.37, "charge": -0.73, "hydrogen_bonds_accepted": 0, "angle_from_the_leaving_atom": 96}]}, {"point": "saddle 1", "what": "Between the two ends of its descents, Al6–F11 forms and H23 moves from F11 to O12.", "unstable_mode_per_cm": "81i", "that_mode_mostly_changes": ["Al6–F11"], "free_energy_at_25_C_kJ_per_mol": {"ωB97M-V": 0.7, "PBE0-D3(BJ)": -1.3, "r²SCAN-D4": -10.9, "LC-ωPBE-D3(BJ)": 2.1, "ωB97M-V in C-PCM": 2.8}, "energy_without_thermal_terms_by_ωB97M-V_kJ_per_mol": -70.8, "centre": "Al6", "centre's_charge": 1.55, "centre's_neighbours": [{"atoms": "Al6–O5", "group": "O(Si), which leaves", "length_ang": 1.725, "bond_order": 0.59, "charge": -1.07, "hydrogen_bonds_accepted": 0}, {"atoms": "Al6–O7", "group": "OH", "length_ang": 1.726, "bond_order": 0.68, "charge": -0.98, "hydrogen_bonds_accepted": 0, "angle_from_the_leaving_atom": 124}, {"atoms": "Al6–O8", "group": "OH₂", "length_ang": 1.818, "bond_order": 0.45, "charge": -0.76, "hydrogen_bonds_accepted": 0, "angle_from_the_leaving_atom": 112}, {"atoms": "Al6–O9", "group": "OH₂", "length_ang": 1.856, "bond_order": 0.41, "charge": -0.75, "hydrogen_bonds_accepted": 0, "angle_from_the_leaving_atom": 100}, {"atoms": "Al6–F11", "group": "FH", "length_ang": 2.614, "bond_order": 0.12, "charge": -0.53, "hydrogen_bonds_accepted": 1, "angle_from_the_leaving_atom": 82}], "other_changing_bonds": [{"atoms": "F11–H23", "length_ang": 1.037, "bond_order": 0.52}, {"atoms": "O12–H23", "length_ang": 1.362, "bond_order": 0.29}]}, {"point": "intermediate 1", "what": "an intermediate with the bond whole, and a new group other than water on the metal", "molecules": "AlSiH₁₁O₈F⁺ + F⁻ + 2 H₂O", "free_energy_at_25_C_kJ_per_mol": {"ωB97M-V": -75.1, "PBE0-D3(BJ)": -62.9, "r²SCAN-D4": -79.5, "LC-ωPBE-D3(BJ)": -68.2, "ωB97M-V in C-PCM": -81.8}, "energy_without_thermal_terms_by_ωB97M-V_kJ_per_mol": -166.2, "centre": "Al6", "centre's_charge": 1.5, "centre's_neighbours": [{"atoms": "Al6–O5", "group": "O(Si), which leaves", "length_ang": 1.775, "bond_order": 0.51, "charge": -1.08, "hydrogen_bonds_accepted": 0}, {"atoms": "Al6–O7", "group": "OH₂", "length_ang": 1.941, "bond_order": 0.36, "charge": -0.73, "hydrogen_bonds_accepted": 0, "angle_from_the_leaving_atom": 96}, {"atoms": "Al6–O8", "group": "OH₂", "length_ang": 1.973, "bond_order": 0.34, "charge": -0.71, "hydrogen_bonds_accepted": 0, "angle_from_the_leaving_atom": 90}, {"atoms": "Al6–O9", "group": "OH₂", "length_ang": 1.967, "bond_order": 0.34, "charge": -0.72, "hydrogen_bonds_accepted": 0, "angle_from_the_leaving_atom": 90}, {"atoms": "Al6–F11", "group": "F", "length_ang": 1.757, "bond_order": 0.48, "charge": -0.7, "hydrogen_bonds_accepted": 0, "angle_from_the_leaving_atom": 175}, {"atoms": "Al6–O14", "group": "OH₂", "length_ang": 2.0, "bond_order": 0.31, "charge": -0.69, "hydrogen_bonds_accepted": 0, "angle_from_the_leaving_atom": 88}]}, {"point": "saddle 2", "what": "Between the two ends of its descents, Al6–F10 forms.", "unstable_mode_per_cm": "145i", "that_mode_mostly_changes": ["Al6–F10"], "free_energy_at_25_C_kJ_per_mol": {"ωB97M-V": -34.7, "PBE0-D3(BJ)": -25.0, "r²SCAN-D4": -39.3, "LC-ωPBE-D3(BJ)": -26.8, "ωB97M-V in C-PCM": -35.4}, "energy_without_thermal_terms_by_ωB97M-V_kJ_per_mol": -126.8, "centre": "Al6", "centre's_charge": 1.53, "centre's_neighbours": [{"atoms": "Al6–O5", "group": "O(Si), which leaves", "length_ang": 1.757, "bond_order": 0.55, "charge": -1.08, "hydrogen_bonds_accepted": 0}, {"atoms": "Al6–O7", "group": "OH₂", "length_ang": 1.93, "bond_order": 0.35, "charge": -0.72, "hydrogen_bonds_accepted": 0, "angle_from_the_leaving_atom": 150}, {"atoms": "Al6–O8", "group": "OH₂", "length_ang": 1.923, "bond_order": 0.37, "charge": -0.71, "hydrogen_bonds_accepted": 0, "angle_from_the_leaving_atom": 90}, {"atoms": "Al6–O9", "group": "OH₂", "length_ang": 1.931, "bond_order": 0.37, "charge": -0.72, "hydrogen_bonds_accepted": 0, "angle_from_the_leaving_atom": 90}, {"atoms": "Al6–F10", "group": "F", "length_ang": 2.592, "bond_order": 0.13, "charge": -0.66, "hydrogen_bonds_accepted": 3, "angle_from_the_leaving_atom": 87}, {"atoms": "Al6–F11", "group": "F", "length_ang": 1.72, "bond_order": 0.53, "charge": -0.67, "hydrogen_bonds_accepted": 0, "angle_from_the_leaving_atom": 110}]}, {"point": "intermediate 2", "what": "an intermediate with the bond whole, and a new group other than water on the metal", "molecules": "AlSiH₉O₇F₂ + 3 H₂O", "free_energy_at_25_C_kJ_per_mol": {"ωB97M-V": -98.2, "PBE0-D3(BJ)": -82.3, "r²SCAN-D4": -97.5, "LC-ωPBE-D3(BJ)": -87.0, "ωB97M-V in C-PCM": -106.5}, "energy_without_thermal_terms_by_ωB97M-V_kJ_per_mol": -186.7, "centre": "Al6", "centre's_charge": 1.49, "centre's_neighbours": [{"atoms": "Al6–O5", "group": "O(Si), which leaves", "length_ang": 1.819, "bond_order": 0.47, "charge": -1.08, "hydrogen_bonds_accepted": 0}, {"atoms": "Al6–O7", "group": "OH₂", "length_ang": 1.977, "bond_order": 0.33, "charge": -0.71, "hydrogen_bonds_accepted": 0, "angle_from_the_leaving_atom": 91}, {"atoms": "Al6–O8", "group": "OH₂", "length_ang": 1.997, "bond_order": 0.32, "charge": -0.72, "hydrogen_bonds_accepted": 0, "angle_from_the_leaving_atom": 86}, {"atoms": "Al6–O9", "group": "OH₂", "length_ang": 1.989, "bond_order": 0.33, "charge": -0.71, "hydrogen_bonds_accepted": 0, "angle_from_the_leaving_atom": 91}, {"atoms": "Al6–F10", "group": "F", "length_ang": 1.767, "bond_order": 0.47, "charge": -0.7, "hydrogen_bonds_accepted": 0, "angle_from_the_leaving_atom": 172}, {"atoms": "Al6–F11", "group": "F", "length_ang": 1.807, "bond_order": 0.44, "charge": -0.66, "hydrogen_bonds_accepted": 1, "angle_from_the_leaving_atom": 94}]}, {"point": "saddle 3", "what": "Between the two ends of its descents, H22 moves from O14 to O5 and H23 moves from O8 to O14.", "unstable_mode_per_cm": "960i", "that_mode_mostly_changes": ["O5–H22", "O14–H22", "O8–H23"], "free_energy_at_25_C_kJ_per_mol": {"ωB97M-V": -54.0, "PBE0-D3(BJ)": -47.9, "r²SCAN-D4": -67.7, "LC-ωPBE-D3(BJ)": -50.4, "ωB97M-V in C-PCM": -60.7}, "energy_without_thermal_terms_by_ωB97M-V_kJ_per_mol": -127.6, "centre": "Al6", "centre's_charge": 1.49, "centre's_neighbours": [{"atoms": "Al6–O5", "group": "OH(Si), which leaves", "length_ang": 1.953, "bond_order": 0.35, "charge": -0.95, "hydrogen_bonds_accepted": 0}, {"atoms": "Al6–O7", "group": "OH₂", "length_ang": 1.982, "bond_order": 0.33, "charge": -0.72, "hydrogen_bonds_accepted": 0, "angle_from_the_leaving_atom": 91}, {"atoms": "Al6–O8", "group": "OH", "length_ang": 1.874, "bond_order": 0.44, "charge": -0.89, "hydrogen_bonds_accepted": 1, "angle_from_the_leaving_atom": 87}, {"atoms": "Al6–O9", "group": "OH₂", "length_ang": 1.991, "bond_order": 0.33, "charge": -0.71, "hydrogen_bonds_accepted": 0, "angle_from_the_leaving_atom": 86}, {"atoms": "Al6–F10", "group": "F", "length_ang": 1.769, "bond_order": 0.48, "charge": -0.7, "hydrogen_bonds_accepted": 0, "angle_from_the_leaving_atom": 175}, {"atoms": "Al6–F11", "group": "F", "length_ang": 1.81, "bond_order": 0.43, "charge": -0.66, "hydrogen_bonds_accepted": 1, "angle_from_the_leaving_atom": 90}], "other_changing_bonds": [{"atoms": "O5–H22", "length_ang": 1.204, "bond_order": 0.41}, {"atoms": "O8–H23", "length_ang": 1.349, "bond_order": 0.3}, {"atoms": "O14–H22", "length_ang": 1.216, "bond_order": 0.41}, {"atoms": "O14–H23", "length_ang": 1.105, "bond_order": 0.53}]}, {"point": "intermediate 3", "what": "an intermediate with the bond whole, and a new group other than water on the metal", "molecules": "AlSiH₉O₇F₂ + 3 H₂O", "free_energy_at_25_C_kJ_per_mol": {"ωB97M-V": -67.6, "PBE0-D3(BJ)": -54.4, "r²SCAN-D4": -71.2, "LC-ωPBE-D3(BJ)": -57.3, "ωB97M-V in C-PCM": -74.2}, "energy_without_thermal_terms_by_ωB97M-V_kJ_per_mol": -152.3, "centre": "Al6", "centre's_charge": 1.5, "centre's_neighbours": [{"atoms": "Al6–O5", "group": "OH(Si), which leaves", "length_ang": 2.012, "bond_order": 0.31, "charge": -0.87, "hydrogen_bonds_accepted": 0}, {"atoms": "Al6–O7", "group": "OH₂", "length_ang": 1.977, "bond_order": 0.34, "charge": -0.71, "hydrogen_bonds_accepted": 0, "angle_from_the_leaving_atom": 87}, {"atoms": "Al6–O8", "group": "OH₂", "length_ang": 2.005, "bond_order": 0.31, "charge": -0.69, "hydrogen_bonds_accepted": 0, "angle_from_the_leaving_atom": 88}, {"atoms": "Al6–O9", "group": "OH", "length_ang": 1.835, "bond_order": 0.48, "charge": -0.94, "hydrogen_bonds_accepted": 1, "angle_from_the_leaving_atom": 86}, {"atoms": "Al6–F10", "group": "F", "length_ang": 1.791, "bond_order": 0.44, "charge": -0.65, "hydrogen_bonds_accepted": 1, "angle_from_the_leaving_atom": 86}, {"atoms": "Al6–F11", "group": "F", "length_ang": 1.768, "bond_order": 0.49, "charge": -0.7, "hydrogen_bonds_accepted": 0, "angle_from_the_leaving_atom": 177}]}, {"point": "saddle 4", "what": "Between the two ends of its descents, Al6–O5 breaks.", "unstable_mode_per_cm": "45i", "that_mode_mostly_changes": ["O5–Al6"], "free_energy_at_25_C_kJ_per_mol": {"ωB97M-V": -58.3, "PBE0-D3(BJ)": -44.8, "r²SCAN-D4": -60.8, "LC-ωPBE-D3(BJ)": -46.2, "ωB97M-V in C-PCM": -63.1}, "energy_without_thermal_terms_by_ωB97M-V_kJ_per_mol": -146.0, "centre": "Al6", "centre's_charge": 1.53, "centre's_neighbours": [{"atoms": "Al6–O5", "group": "OH(Si), which leaves", "length_ang": 2.633, "bond_order": 0.13, "charge": -0.88, "hydrogen_bonds_accepted": 0}, {"atoms": "Al6–O7", "group": "OH₂", "length_ang": 1.991, "bond_order": 0.33, "charge": -0.69, "hydrogen_bonds_accepted": 0, "angle_from_the_leaving_atom": 81}, {"atoms": "Al6–O8", "group": "OH₂", "length_ang": 1.905, "bond_order": 0.38, "charge": -0.73, "hydrogen_bonds_accepted": 0, "angle_from_the_leaving_atom": 83}, {"atoms": "Al6–O9", "group": "OH", "length_ang": 1.802, "bond_order": 0.51, "charge": -0.93, "hydrogen_bonds_accepted": 1, "angle_from_the_leaving_atom": 81}, {"atoms": "Al6–F10", "group": "F", "length_ang": 1.763, "bond_order": 0.46, "charge": -0.65, "hydrogen_bonds_accepted": 1, "angle_from_the_leaving_atom": 79}, {"atoms": "Al6–F11", "group": "F", "length_ang": 1.736, "bond_order": 0.52, "charge": -0.68, "hydrogen_bonds_accepted": 0, "angle_from_the_leaving_atom": 176}]}, {"point": "the products' complex", "molecules": "AlH₇O₄F₂ + SiH₄O₄ + 2 H₂O", "free_energy_at_25_C_kJ_per_mol": {"ωB97M-V": -84.7, "PBE0-D3(BJ)": -72.3, "r²SCAN-D4": -89.9, "LC-ωPBE-D3(BJ)": -74.7, "ωB97M-V in C-PCM": -90.1}, "energy_without_thermal_terms_by_ωB97M-V_kJ_per_mol": -161.4, "centre": "Al6", "centre's_charge": 1.51, "centre's_neighbours": [{"atoms": "Al6–O5", "group": "OH(Si), which leaves", "length_ang": 3.855, "bond_order": 0, "charge": -0.92, "hydrogen_bonds_accepted": 1}, {"atoms": "Al6–O7", "group": "OH₂", "length_ang": 1.976, "bond_order": 0.34, "charge": -0.72, "hydrogen_bonds_accepted": 0}, {"atoms": "Al6–O8", "group": "OH₂", "length_ang": 1.981, "bond_order": 0.33, "charge": -0.72, "hydrogen_bonds_accepted": 0}, {"atoms": "Al6–O9", "group": "OH", "length_ang": 1.826, "bond_order": 0.49, "charge": -0.91, "hydrogen_bonds_accepted": 1}, {"atoms": "Al6–F10", "group": "F", "length_ang": 1.79, "bond_order": 0.42, "charge": -0.65, "hydrogen_bonds_accepted": 1}, {"atoms": "Al6–F11", "group": "F", "length_ang": 1.762, "bond_order": 0.47, "charge": -0.7, "hydrogen_bonds_accepted": 0}, {"atoms": "Al6–O13", "group": "OH₂", "length_ang": 2.032, "bond_order": 0.3, "charge": -0.69, "hydrogen_bonds_accepted": 0}]}], "barrier": {"at_25_C_kJ_per_mol": {"ωB97M-V": 44.3, "PBE0-D3(BJ)": 37.8, "r²SCAN-D4": 40.2, "LC-ωPBE-D3(BJ)": 41.4, "ωB97M-V in C-PCM": 46.4}, "range_over_the_methods_kJ_per_mol": 8.6, "that_range_as_percent_of_ωB97M-V's_barrier": 19, "by_ωB97M-V_it_runs": "from intermediate 2 to saddle 3", "its_parts_by_ωB97M-V_kJ_per_mol": {"energy_in_a_vacuum": 71.3, "the_continuum": -12.2, "zero_point_energy": -16.3, "thermal_enthalpy": -2.4, "minus_T_times_entropy": 4.0}, "the_same_rise_by_the_structures'_B3LYP-D4_kJ_per_mol": 37.8}, "rates": [{"celsius": 25, "barrier_by_ωB97M-V_kJ_per_mol": 44.3, "log10_of_the_rate_per_second_with_1_mol_per_L_of_etchant_with_its_parts_together": {"ωB97M-V": 5.0, "PBE0-D3(BJ)": 6.2, "r²SCAN-D4": 5.7, "LC-ωPBE-D3(BJ)": 5.5, "ωB97M-V in C-PCM": 4.7}}, {"celsius": 80, "barrier_by_ωB97M-V_kJ_per_mol": 45.1, "log10_of_the_rate_per_second_with_1_mol_per_L_of_etchant_with_its_parts_together": {"ωB97M-V": 6.2, "PBE0-D3(BJ)": 7.1, "r²SCAN-D4": 6.8, "LC-ωPBE-D3(BJ)": 6.6, "ωB97M-V in C-PCM": 5.9}}], "net_reaction": {"about": "That bond's reaction with the neutral reagent, between separate molecules in the continuum with no explicit water, each at 1 mol/L but for water, which is pure. Against eight measured equilibria, ωB97M-V's net reactions are 28 kJ/mol (109%) too favourable for the four in which HF replaces a borate's OH, and 6 (47%) off on average for the rest. Against the NBS tables (Wagman et al., J. Phys. Chem. Ref. Data 11, Suppl. 2, 1982), ωB97M-V in SMD hydrates a lone HF 14 kJ/mol (43%) too weakly, and a water 4 kJ/mol (16%) too strongly, which by itself makes the side with HF too high.", "smiles": "F + [OH][Al]([OH])(<-[OH2])[O][Si](O)(O)O >> O[Si](O)(O)O + [OH][Al]([OH])(<-[OH2])[F]", "free_energy_at_25_C_kJ_per_mol": {"ωB97M-V": -40.3, "PBE0-D3(BJ)": -37.3, "r²SCAN-D4": -40.5, "LC-ωPBE-D3(BJ)": -38.7, "CCSD(T)": -40.1, "ωB97M-V in C-PCM": -31.5}, "energy_without_thermal_terms_by_ωB97M-V_kJ_per_mol": -26.8}, "other_saddles_or_held_points": {"about": "These are the structures' own B3LYP-D4 energies, with no thermal terms, above the reactants' complex. None is on the paths above.", "list": [{"between": ["the products' complex", "intermediate 2"], "is_a_saddle": true, "energy_kJ_per_mol": 13.6, "changing_bonds_ang": ["O–Al 3.04"]}, {"between": ["intermediate 1", "an intermediate with the bond whole, and a new group other than water on the metal"], "is_a_saddle": true, "energy_kJ_per_mol": 17.0, "changing_bonds_ang": ["O–H 1.23", "F–H 1.42", "O–H 1.04", "O–H 1.19"]}, {"between": ["the products' complex", "an intermediate with the bond whole, and a new group other than water on the metal"], "is_a_saddle": true, "energy_kJ_per_mol": 20.0, "changing_bonds_ang": ["O–Al 2.70"]}, {"between": ["intermediate 3", "intermediate 1"], "is_a_saddle": true, "energy_kJ_per_mol": 26.0, "changing_bonds_ang": ["Al–F 2.53", "F–H 1.01", "O–H 1.42"]}, {"between": ["the reactants' complex", "an intermediate with the bond whole, and a new group other than water on the metal"], "is_a_saddle": true, "energy_kJ_per_mol": 56.5, "changing_bonds_ang": ["Al–F 2.53", "F–H 1.03", "O–H 1.37"]}]}, "starts_in_the_search": 9540, "series": ["M(OH)₂(H₂O)–OSi(OH)₃, in which what changes is the element M", "Al(OH)₂(H₂O)–OSi(OH)₃ with each etchant"], "structures_ang": {"the separate cluster": ["O 0.134 1.216 2.750", "Al 0.740 0.417 1.334", "O 2.472 0.324 1.316", "O 0.028 -1.332 1.302", "O 0.112 0.955 -0.204", "Si -0.574 0.390 -1.535", "O 0.335 0.539 -2.889", "O -0.872 -1.205 -1.175", "O -1.940 1.174 -1.977", "H -0.822 1.285 2.871", "H 2.945 0.291 2.158", "H -0.344 -1.583 0.410", "H 0.518 -2.089 1.665", "H 1.223 0.153 -2.888", "H -1.303 -1.795 -1.811", "H -2.653 1.261 -1.327"], "the reactants' complex": ["O 0.477 2.938 0.311", "Si 1.480 1.717 0.849", "O 2.106 2.129 2.315", "O 2.805 1.577 -0.092", "O 0.544 0.427 0.870", "Al -0.848 -0.296 0.007", "O -1.849 -0.512 1.664", "O -0.092 -2.062 0.185", "O -1.686 1.473 -0.219", "F -3.885 -1.727 0.951", "F 2.390 -0.160 -1.951", "O 2.430 -2.249 -0.411", "O -2.419 -1.005 -0.849", "O -0.078 -0.165 -1.768", "H 0.832 3.816 0.108", "H 1.483 2.381 3.013", "H 2.715 0.934 -0.853", "H -1.354 -0.888 2.407", "H 0.899 -2.166 -0.016", "H -1.034 2.216 -0.135", "H -2.224 1.636 -1.010", "H -0.441 0.507 -2.366", "H -0.552 -2.799 -0.247", "H 2.992 -2.063 0.357", "H -2.302 -1.616 -1.592", "H 2.521 -1.456 -1.009", "H -3.133 -1.391 -0.197", "H -2.719 -1.042 1.557", "H 0.945 -0.153 -1.878"], "saddle 1": ["O -1.653 -1.596 0.921", "Si -0.416 -2.255 0.034", "O -0.893 -2.658 -1.473", "O -0.033 -3.646 0.821", "O 0.757 -1.170 0.053", "Al 1.440 0.329 -0.460", "O 3.048 0.831 -0.088", "O 0.195 1.653 -0.523", "O 1.572 0.015 -2.284", "F -0.512 -0.786 -3.235", "F 1.228 0.898 2.083", "O -0.840 0.014 2.915", "O -0.031 3.342 1.456", "O -1.894 0.981 -1.867", "H -2.462 -2.114 1.052", "H -0.785 -1.972 -2.189", "H 0.556 -4.274 0.378", "H 3.243 1.074 0.826", "H 0.060 2.338 0.204", "H 1.988 0.687 -2.848", "H 0.697 -0.326 -2.764", "H -1.464 0.288 -2.437", "H 0.350 0.493 2.457", "H -0.707 -0.522 3.713", "H -1.208 -0.604 2.228", "H 0.421 4.186 1.300", "H 0.558 2.840 2.048", "H -0.683 1.449 -1.005", "H -2.532 0.502 -1.315"], "intermediate 1": ["O -2.346 1.516 1.890", "Si -0.865 0.883 1.552", "O 0.138 2.167 1.228", "O -0.449 0.162 2.972", "O -0.858 -0.137 0.334", "Al -0.243 -0.950 -1.119", "O 1.409 0.065 -1.214", "O 0.613 -2.327 0.006", "O -1.122 0.393 -2.256", "F 2.429 0.991 0.850", "F 0.229 -1.846 -2.555", "O -0.616 2.841 -1.375", "O 1.819 -1.187 2.085", "O -1.926 -2.028 -1.158", "H -2.820 1.962 1.173", "H 1.081 1.869 1.097", "H 0.339 -0.419 2.891", "H 2.095 -0.305 -1.790", "H 1.222 -2.926 -0.454", "H -0.973 1.343 -1.962", "H -0.900 0.352 -3.199", "H -1.892 -2.900 -1.585", "H 1.101 -1.978 0.809", "H 1.870 0.442 -0.381", "H 2.203 -0.361 1.671", "H -1.378 3.438 -1.323", "H 2.537 -1.626 2.564", "H -0.319 2.716 -0.442", "H -2.380 -2.150 -0.308"], "saddle 2": ["O -1.252 0.136 2.684", "Si -1.014 0.980 1.294", "O -2.141 2.196 1.295", "O 0.421 1.774 1.272", "O -1.145 0.029 0.013", "Al -0.297 -0.590 -1.396", "O 1.353 -0.912 -2.345", "O 0.124 -2.209 -0.446", "O -0.295 1.171 -2.187", "F 1.876 0.278 -0.281", "F -1.415 -1.307 -2.488", "O -2.127 2.903 -1.440", "O 2.713 -0.925 1.870", "O 0.328 -2.082 2.178", "H -0.772 -0.724 2.689", "H -3.034 1.988 1.608", "H 1.083 1.319 0.686", "H 1.965 -0.437 -1.708", "H 0.822 -2.800 -0.769", "H -1.021 1.827 -1.940", "H -0.067 1.307 -3.120", "H 1.263 -1.728 2.190", "H 0.162 -2.210 0.560", "H 1.476 -0.529 -3.229", "H 2.465 -0.482 1.012", "H -2.261 2.760 -0.475", "H 3.437 -1.530 1.650", "H -2.989 2.717 -1.844", "H 0.342 -2.919 2.667"], "intermediate 2": ["O -2.742 -0.335 -1.334", "Si -1.522 -0.993 -0.421", "O -1.094 -2.346 -1.249", "O -2.129 -1.364 1.076", "O -0.287 -0.020 -0.205", "Al 1.490 -0.012 -0.592", "O 1.157 1.019 -2.245", "O 1.561 1.724 0.393", "O 1.894 -0.968 1.104", "F 3.224 0.206 -0.854", "F 1.438 -1.586 -1.478", "O -0.120 -0.910 2.882", "O -1.254 0.919 -3.388", "O 0.261 1.808 2.706", "H -3.318 0.323 -0.914", "H -0.128 -2.315 -1.451", "H -2.871 -1.981 1.158", "H 1.814 0.913 -2.950", "H 2.463 2.028 0.576", "H -1.585 1.812 -3.570", "H 1.193 -0.979 1.811", "H -0.595 2.260 2.648", "H 1.054 1.784 1.256", "H 0.253 0.981 -2.675", "H 2.732 -0.745 1.537", "H -0.921 -1.173 2.368", "H -1.891 0.536 -2.745", "H -0.119 -1.445 3.690", "H 0.044 0.860 2.867"], "saddle 3": ["O -2.684 0.110 -1.328", "Si -1.624 -0.799 -0.452", "O -1.135 -2.001 -1.438", "O -2.425 -1.307 0.878", "O -0.316 0.075 -0.013", "Al 1.601 -0.017 -0.376", "O 1.306 0.615 -2.232", "O 1.678 1.770 0.183", "O 1.764 -0.710 1.483", "F 3.358 -0.105 -0.557", "F 1.392 -1.699 -1.008", "O -0.962 1.935 -2.697", "O -0.371 -1.999 2.599", "O -0.433 2.077 1.299", "H -3.389 0.582 -0.859", "H -0.148 -2.094 -1.418", "H -1.828 -1.609 1.602", "H 1.307 -0.100 -2.889", "H 2.529 2.032 0.559", "H -0.229 -2.959 2.634", "H 2.558 -1.237 1.665", "H -0.522 1.025 0.696", "H 0.604 2.119 0.920", "H 0.472 1.144 -2.404", "H 0.997 -1.198 1.880", "H -1.665 1.406 -2.262", "H -0.475 -1.730 3.526", "H -0.971 2.789 -2.239", "H -0.389 1.886 2.249"], "intermediate 3": ["O 1.135 -2.458 0.741", "Si 0.192 -1.490 1.651", "O 0.928 -1.307 3.101", "O -1.314 -2.016 1.900", "O 0.023 -0.018 0.869", "Al -1.511 0.828 -0.122", "O -1.449 -0.739 -1.325", "O -1.368 2.386 1.133", "O -2.602 0.002 1.100", "F -0.257 1.683 -1.071", "F -2.843 1.510 -1.063", "O 0.958 -1.726 -1.868", "O 2.006 0.755 -2.002", "O 2.425 0.984 0.691", "H 1.121 -2.306 -0.237", "H 1.896 -1.263 3.128", "H -1.990 -1.292 1.619", "H -0.577 -1.129 -1.618", "H -2.128 2.527 1.721", "H 1.137 1.181 -1.789", "H -3.519 -0.075 0.805", "H 2.524 1.905 0.975", "H -1.152 3.248 0.742", "H -2.005 -0.656 -2.115", "H 2.355 1.206 -2.786", "H 1.104 -2.314 -2.625", "H 2.535 0.997 -0.287", "H 1.475 -0.897 -2.042", "H 0.902 0.474 0.776"], "saddle 4": ["O -0.538 -1.733 1.606", "Si 0.969 -1.459 1.048", "O 1.348 -2.312 -0.290", "O 2.091 -1.958 2.136", "O 1.014 0.159 0.740", "Al -1.156 1.519 0.129", "O -0.421 2.697 1.557", "O -1.359 0.143 -1.173", "O -1.844 0.438 1.396", "F 0.042 2.286 -0.914", "F -2.515 2.524 -0.267", "O 0.826 -0.736 -2.470", "O 2.385 1.213 -1.382", "O -2.326 -2.265 -0.524", "H -1.116 -0.883 1.614", "H 1.142 -1.885 -1.156", "H 1.947 -1.744 3.069", "H -0.198 2.300 2.415", "H -1.823 -0.710 -0.937", "H 3.185 1.736 -1.536", "H -2.097 0.847 2.234", "H -1.773 -2.340 0.283", "H -0.585 -0.114 -1.743", "H 0.331 3.258 1.307", "H 1.709 0.492 0.127", "H 0.844 -0.966 -3.411", "H 1.631 1.844 -1.328", "H 1.527 -0.058 -2.325", "H -3.241 -2.293 -0.205"], "the products' complex": ["O -0.033 -2.272 0.231", "Si 1.461 -2.184 0.865", "O 2.471 -3.192 0.059", "O 1.598 -2.751 2.396", "O 1.958 -0.618 0.853", "Al -1.101 1.304 -0.492", "O -1.575 0.391 -2.179", "O -0.535 2.400 1.058", "O -1.424 -0.206 0.483", "F 0.628 0.914 -0.740", "F -2.710 2.009 -0.356", "O 1.098 1.191 2.767", "O -0.697 2.898 -1.686", "O -0.483 -2.005 -2.458", "H -0.651 -1.434 0.363", "H 2.510 -3.129 -0.906", "H 1.156 -2.266 3.108", "H -1.413 0.896 -2.991", "H 0.086 1.974 1.723", "H 0.227 3.194 -1.718", "H -2.346 -0.359 0.723", "H -0.290 -2.238 -1.517", "H -1.275 2.768 1.566", "H -1.181 -0.522 -2.322", "H 1.507 -0.024 0.192", "H 1.823 1.748 3.089", "H -1.237 3.691 -1.537", "H 1.525 0.508 2.199", "H -1.096 -2.686 -2.772"]}, "run_times": ["search by a learned potential (OrbMol-v2) plus a model of solvation (29 atoms): 1,032 s on 32 vCPUs (AMD EPYC).", "convergence of saddles, with the descents to their ends, by B3LYP-D4 in C-PCM water, in PySCF, 10 runs (29 atoms): 404 to 1,070 s each on 16 vCPUs (AMD EPYC, Intel Xeon).", "relaxation of the lowest candidates by B3LYP-D4 in C-PCM water, in PySCF, 8 runs (29 atoms): 127 to 758 s each on 16 vCPUs (AMD EPYC, Intel Xeon).", "search by a learned potential (OrbMol-v2) plus a model of solvation, 5 runs (13 to 29 atoms): 159 to 4,905 s each on 16 vCPUs (AMD EPYC, Intel Xeon).", "vibrations by B3LYP-D4 in C-PCM water, in PySCF, 11 runs (29 atoms): 580 to 884 s each on 32 vCPUs (AMD EPYC, Intel Xeon).", "def2-TZVPD single points in PySCF, in four functionals in SMD water, and in ωB97M-V also in C-PCM and a vacuum, 17 runs (29 atoms): 576 to 1,084 s each on 8 vCPUs (AMD EPYC, Intel Xeon).", "relaxation of the lowest candidates by B3LYP-D4 in C-PCM water, in PySCF (16 atoms): 190 s on 8 vCPUs (AMD EPYC).", "vibrations by B3LYP-D4 in C-PCM water, in PySCF (16 atoms): 237 s on 16 vCPUs (AMD EPYC).", "relaxation of the lowest candidates by B3LYP-D4 in C-PCM water, in PySCF, 5 runs (2 to 13 atoms): 12 to 132 s each on 4 vCPUs (AMD EPYC).", "vibrations by B3LYP-D4 in C-PCM water, in PySCF, 5 runs (2 to 13 atoms): 7 to 180 s each on 4 vCPUs (AMD EPYC).", "def2-TZVPD single points in PySCF, in four functionals in SMD water, and in ωB97M-V also in C-PCM and a vacuum, 6 runs (2 to 16 atoms): 11 to 324 s each on 4 vCPUs (AMD EPYC, Intel Xeon).", "search by a learned potential (OrbMol-v2) plus a model of solvation, 3 runs (2 to 9 atoms): 11 to 208 s each on 4 vCPUs (AMD EPYC)."]}